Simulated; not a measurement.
{"material": "amorphous SiO₂/largely crystalline HfO₂ with an oxide layer of 50% In and 50% U", "family": "dipole layers between amorphous silica and largely crystalline hafnia", "design": {"dopant": "U", "codopant": "In", "share": 50}, "added_cations_1e14_per_cm2": {"In": 3.63, "U": 3.63}, "method": "Learned potentials made this structure. NEP89 quenched the two films, and PET-MAD relaxed them, and then, with every mass set to 25 u, melted the middle of the stack at 5000 K, held it at 3200 K for 4.5 ps, cooled it to 1400 K in 9 ps and then to 100 K, and relaxed it. r²SCAN at 500 eV (PAW, Γ point, dipole correction) then relaxed it for up to 12 steps, towards 0.12 eV/Å. Atoms tagged 0 stayed where the potentials put them, and those tagged 2 moved as one body. The undoped stacks' and crystalline oxides' values were calculated beforehand in the DFT code, with the same PAW files. A threshold shift is the vacuum step of a blank, which is the same stack with a layer of HfO₂, less this stack's.", "check_against_measurements": "This method missed its check: for six elements, differences between mean shifts were 0.32 V off, where 0.25 was allowed and predicting no change gives 0.44. That supports a large change's direction, and not its size. The other quantities are unchecked. No measured shift was compared for In. No measured shift was compared for U.", "limits": "There is no silicon channel, gate metal or fixed charge, and the layer was put at the interface by hand. The potentials have no explicit long-range electrostatics. PET-MAD's energies favour large dipoles more than r²SCAN's do, so it probably exaggerates differences between layers. The slab's free faces can set its gap. The melt's height is fixed by an assumed volume for each oxide, which the added thickness mostly repeats.", "note": "This is one small glass. Its step scatters from glass to glass by 0.6 to 1.2 V, depending on the layer, so only the mean of many is a prediction. A state's shares are as the DFT code divides it among the atoms, and another division would give other shares.", "zero_of_the_shifts": "The blank only adds HfO₂ to HfO₂, which should shift nothing, yet its vacuum step lies 0.26 ± 0.05 V from that of the stack with no layer, for an unknown cause. So the zero of these shifts is unsure by about that much, and those from the blank were mostly more negative than the measured ones. This layer's mean shift is negative from the blank and positive from the stack with no layer, so the calculation doesn't show which way it moves a threshold.", "threshold_shift_of_all_cells_V": {"mean": -0.14, "standard_error": 0.062, "cells": 125, "mean_from_the_stack_with_no_layer": 0.115}, "r2SCAN": {"vacuum_step_hafnia_less_silica_eV": -0.352, "slab_gap_eV": 1.171, "highest_filled_state_shares": {"Si": 0.0, "O": 0.96, "Hf": 0.04, "U": 0.0, "In": 0.0}, "lowest_empty_state_shares": {"Si": 0.0, "O": 0.1, "Hf": 0.0, "U": 0.9, "In": 0.0}, "threshold_shift_V": -1.121, "largest_force_left_eV_per_angstrom": 0.069, "dopants": {"In": {"effective_coordination_number": 4.42, "oxygen_bond_angstrom": 2.113, "share_of_its_oxygens_on_Si": 0.38, "share_of_its_oxygens_on_Hf": 0.44}, "U": {"effective_coordination_number": 4.44, "oxygen_bond_angstrom": 2.007, "share_of_its_oxygens_on_Si": 0.1, "share_of_its_oxygens_on_Hf": 0.6}}, "Si_O_Si_bridges": 44, "oxygens_on_one_Si": 8, "O_O_bonds": 0}, "structure_from_the_learned_potentials": {"cell_angstrom": [10.5, 10.5, 30.0], "elements": "Si Si O O O O O Si O O Si O O O Si O O O Si O O Si Si O O O O Si O O O O Si O Si O Si O Si O O O O O Si O Si Si Si O O Si Si O O O O O O Si O O O O O Si O Si Si O Si O O O O Hf O Hf Hf Hf O O O O O O Hf Hf Hf O O O Hf Hf Hf O O O O O Hf O O O O Hf Hf O O Hf O Hf O O O Hf Hf O O O Hf Hf O O Hf O Hf Hf O Hf O Hf O O O O O O O O O O O O O U O O O O O O U In O O O U O In O In O O U O O O O In", "tags": "00011101010000001100100100011011000111101101111110000000010110110001011022212212211211211212211211212222111122221212121212111122212211111111222211111111111111111111111111", "positions_angstrom": [[7.484, 8.54, 6.264], [7.099, 0.85, 6.252], [1.597, 6.34, 5.922], [6.206, 7.139, 13.904], [4.195, 6.105, 11.032], [8.786, 10.482, 11.968], [4.735, 9.194, 8.93], [1.814, 9.274, 11.683], [6.748, 2.186, 5.386], [9.909, 2.137, 11.261], [2.865, 2.581, 6.389], [6.34, 3.605, 7.496], [8.898, 7.745, 6.31], [1.711, 3.65, 5.952], [1.023, 4.974, 6.563], [5.766, 0.5, 7.152], [2.411, 4.855, 12.564], [0.274, 8.207, 15.085], [5.43, 6.338, 6.027], [4.28, 2.982, 5.749], [6.792, 6.816, 11.479], [6.027, 9.98, 8.402], [9.657, 0.68, 8.082], [10.486, 6.101, 13.628], [5.428, 6.012, 7.642], [2.886, 7.628, 7.878], [1.308, 4.886, 8.165], [2.796, 5.269, 11.053], [1.512, 6.088, 10.422], [9.919, 5.189, 6.371], [6.708, 0.343, 9.569], [8.694, 7.796, 13.187], [6.574, 5.019, 8.279], [10.076, 2.051, 8.877], [5.82, 3.424, 5.956], [9.874, 4.583, 9.796], [7.355, 0.166, 12.666], [5.726, 4.55, 12.554], [10.31, 7.739, 13.635], [6.456, 7.503, 5.598], [3.13, 1.259, 10.353], [7.816, 2.788, 9.909], [7.07, 8.876, 7.812], [0.816, 8.236, 12.44], [5.74, 5.563, 11.288], [6.279, 4.962, 9.857], [7.088, 7.786, 12.743], [6.58, 1.824, 10.203], [9.92, 0.51, 10.956], [3.097, 2.569, 7.988], [2.08, 8.963, 5.792], [1.762, 10.338, 6.623], [2.645, 7.499, 6.274], [8.332, 1.097, 7.272], [2.472, 10.2, 8.066], [7.482, 9.965, 5.452], [10.321, 6.966, 8.322], [2.524, 8.755, 10.305], [4.007, 6.961, 5.584], [0.468, 5.697, 9.254], [4.389, 1.618, 13.839], [2.395, 1.121, 5.868], [9.547, 10.316, 9.476], [3.031, 3.914, 10.203], [0.201, 0.15, 6.952], [9.241, 6.435, 7.201], [7.943, 5.784, 7.892], [9.439, 3.033, 9.99], [3.154, 8.936, 8.8], [0.88, 0.035, 11.353], [3.579, 2.566, 9.525], [5.884, 4.93, 5.3], [5.571, 4.18, 22.684], [5.573, 7.68, 22.677], [8.099, 0.686, 22.878], [9.979, 4.694, 17.628], [8.096, 7.685, 22.875], [4.314, 0.68, 24.261], [3.925, 7.431, 19.183], [9.564, 4.182, 24.273], [2.844, 7.677, 22.868], [1.607, 5.945, 21.08], [2.694, 3.373, 18.137], [0.324, 0.693, 22.68], [0.544, 4.501, 19.192], [8.56, 5.249, 15.69], [4.316, 4.178, 24.267], [4.613, 2.534, 18.033], [1.757, 7.586, 16.544], [5.604, 2.432, 24.641], [8.45, 6.293, 18.231], [0.32, 4.18, 22.69], [9.565, 7.683, 24.262], [5.581, 4.254, 20.601], [2.293, 4.165, 20.106], [3.165, 2.426, 24.696], [6.568, 7.456, 16.489], [2.828, 6.716, 14.916], [0.356, 9.435, 24.624], [3.816, 7.384, 17.175], [1.733, 9.431, 23.157], [0.322, 7.679, 22.679], [2.848, 0.683, 22.871], [3.166, 9.428, 24.682], [0.025, 3.711, 14.052], [0.556, 0.818, 20.496], [4.854, 7.268, 15.361], [8.246, 1.008, 17.456], [8.415, 5.938, 24.695], [9.568, 0.684, 24.264], [5.575, 0.69, 22.682], [1.729, 2.43, 23.17], [8.264, 3.722, 18.119], [5.604, 9.431, 24.629], [3.93, 5.576, 20.08], [6.981, 5.933, 23.166], [7.428, 7.608, 20.311], [8.096, 4.183, 22.887], [3.518, 1.17, 16.998], [3.166, 5.933, 24.692], [0.714, 7.633, 20.473], [6.983, 9.435, 23.165], [1.601, 2.452, 21.02], [5.21, 2.514, 9.755], [7.84, 2.01, 19.094], [6.853, 2.696, 20.922], [4.313, 7.678, 24.256], [1.728, 5.927, 23.169], [8.417, 9.434, 24.693], [1.58, 1.954, 17.174], [0.355, 5.935, 24.641], [6.98, 2.434, 23.172], [6.952, 5.828, 21.06], [5.863, 1.202, 18.926], [6.913, 9.391, 21.008], [5.969, 7.215, 18.983], [4.121, 2.93, 20.184], [8.603, 4.496, 12.048], [4.047, 9.153, 20.039], [9.209, 1.223, 20.209], [8.417, 2.433, 24.7], [5.604, 5.932, 24.633], [0.356, 2.43, 24.644], [2.845, 4.179, 22.884], [1.732, 1.317, 15.124], [3.255, 0.159, 15.075], [6.417, 1.334, 11.814], [1.015, 0.806, 18.589], [3.136, 3.872, 15.067], [7.409, 0.394, 14.209], [2.206, 9.504, 16.305], [5.649, 2.584, 16.29], [6.844, 5.72, 17.337], [5.264, 0.162, 20.602], [0.143, 3.159, 16.624], [0.812, 5.778, 16.423], [1.748, 7.546, 18.69], [8.596, 4.777, 13.809], [5.452, 5.294, 15.85], [7.458, 1.64, 15.779], [4.663, 9.326, 15.085], [5.194, 3.58, 14.408], [9.354, 7.828, 20.065], [1.309, 9.467, 21.002], [1.58, 4.876, 14.494], [7.378, 3.209, 14.355], [5.787, 4.226, 18.533], [2.978, 9.803, 12.72], [6.556, 9.279, 12.357], [4.194, 0.853, 11.981]]}, "structure_after_r2SCAN": {"cell_angstrom": [10.5, 10.5, 30.0], "elements": "Si Si O O O O O Si O O Si O O O Si O O O Si O O Si Si O O O O Si O O O O Si O Si O Si O Si O O O O O Si O Si Si Si O O Si Si O O O O O O Si O O O O O Si O Si Si O Si O O O O Hf O Hf Hf Hf O O O O O O Hf Hf Hf O O O Hf Hf Hf O O O O O Hf O O O O Hf Hf O O Hf O Hf O O O Hf Hf O O O Hf Hf O O Hf O Hf Hf O Hf O Hf O O O O O O O O O O O O O U O O O O O O U In O O O U O In O In O O U O O O O In", "tags": "00011101010000001100100100011011000111101101111110000000010110110001011022212212211211211212211211212222111122221212121212111122212211111111222211111111111111111111111111", "positions_angstrom": [[7.484, 8.54, 6.264], [7.099, 0.85, 6.252], [1.597, 6.34, 5.922], [5.728, 7.48, 13.669], [4.102, 6.014, 10.905], [8.753, 10.445, 11.95], [4.735, 9.194, 8.93], [1.683, 9.278, 11.612], [6.748, 2.186, 5.386], [9.766, 2.136, 11.247], [2.865, 2.581, 6.389], [6.34, 3.605, 7.496], [8.898, 7.745, 6.31], [1.711, 3.65, 5.952], [1.023, 4.974, 6.563], [5.766, 0.5, 7.152], [2.386, 4.872, 12.572], [-0.099, 8.287, 14.957], [5.43, 6.338, 6.027], [4.28, 2.982, 5.749], [6.602, 6.989, 11.349], [6.027, 9.98, 8.402], [9.657, 0.68, 8.082], [10.175, 6.191, 13.424], [5.428, 6.012, 7.642], [2.886, 7.628, 7.878], [1.308, 4.886, 8.165], [2.717, 5.171, 11.028], [1.465, 6.048, 10.43], [9.919, 5.189, 6.371], [6.63, 0.387, 9.581], [8.364, 7.933, 13.091], [6.574, 5.019, 8.279], [10.076, 2.051, 8.877], [5.82, 3.424, 5.956], [9.849, 4.582, 9.76], [7.329, 0.304, 12.593], [5.75, 4.749, 12.564], [9.997, 7.833, 13.489], [6.456, 7.503, 5.598], [3.329, 1.089, 10.311], [7.788, 2.821, 9.733], [7.07, 8.876, 7.812], [0.545, 8.34, 12.319], [5.668, 5.644, 11.205], [6.304, 4.994, 9.856], [6.787, 7.988, 12.607], [6.545, 1.911, 10.141], [9.859, 0.52, 10.92], [3.097, 2.569, 7.988], [2.08, 8.963, 5.792], [1.762, 10.338, 6.623], [2.645, 7.499, 6.274], [8.332, 1.097, 7.272], [2.472, 10.2, 8.066], [7.482, 9.965, 5.452], [10.321, 6.966, 8.322], [2.461, 8.731, 10.275], [4.007, 6.961, 5.584], [0.445, 5.688, 9.242], [4.156, 1.691, 13.637], [2.395, 1.121, 5.868], [9.477, 10.307, 9.455], [2.879, 3.748, 10.278], [0.201, 0.15, 6.952], [9.241, 6.435, 7.201], [7.943, 5.784, 7.892], [9.388, 3.045, 9.955], [3.154, 8.936, 8.8], [0.862, 0.115, 11.249], [3.569, 2.486, 9.541], [5.884, 4.93, 5.3], [5.076, 4.392, 22.5], [5.079, 7.893, 22.493], [7.604, 0.899, 22.694], [9.6, 4.829, 17.409], [7.601, 7.897, 22.691], [3.82, 0.892, 24.077], [3.54, 7.612, 18.993], [9.07, 4.395, 24.089], [2.35, 7.889, 22.684], [1.122, 6.142, 20.876], [2.244, 3.532, 17.97], [-0.171, 0.905, 22.496], [0.081, 4.618, 19.006], [8.149, 5.338, 15.403], [3.821, 4.39, 24.082], [4.18, 2.743, 17.863], [1.358, 7.723, 16.414], [5.11, 2.644, 24.457], [8.204, 6.465, 17.781], [-0.175, 4.392, 22.506], [9.07, 7.896, 24.078], [5.113, 4.483, 20.443], [1.827, 4.352, 19.946], [2.67, 2.638, 24.512], [6.156, 7.566, 16.317], [2.441, 6.81, 14.743], [-0.139, 9.647, 24.44], [3.412, 7.523, 16.988], [1.238, 9.643, 22.973], [-0.172, 7.891, 22.495], [2.354, 0.895, 22.686], [2.671, 9.64, 24.498], [-0.239, 3.814, 13.836], [0.097, 1.024, 20.327], [4.451, 7.408, 15.177], [7.879, 1.132, 17.404], [7.92, 6.15, 24.51], [9.073, 0.896, 24.08], [5.08, 0.902, 22.498], [1.234, 2.642, 22.986], [7.791, 3.949, 17.887], [5.109, 9.643, 24.444], [3.474, 5.771, 19.897], [6.486, 6.145, 22.982], [6.938, 7.85, 20.231], [7.601, 4.396, 22.703], [3.118, 1.332, 16.842], [2.671, 6.145, 24.508], [0.229, 7.825, 20.293], [6.488, 9.647, 22.981], [1.149, 2.643, 20.833], [5.192, 2.637, 9.718], [7.388, 2.232, 18.952], [6.38, 2.917, 20.724], [3.818, 7.89, 24.072], [1.233, 6.14, 22.985], [7.922, 9.646, 24.509], [1.172, 2.104, 16.998], [-0.14, 6.147, 24.456], [6.486, 2.646, 22.988], [6.475, 6.022, 20.885], [5.425, 1.412, 18.742], [6.433, 9.657, 20.828], [5.604, 7.366, 18.795], [3.679, 3.12, 19.99], [8.404, 4.412, 11.849], [3.641, 9.332, 19.829], [8.761, 1.485, 20.065], [7.922, 2.645, 24.516], [5.109, 6.144, 24.449], [-0.138, 2.642, 24.459], [2.35, 4.391, 22.7], [1.385, 1.433, 14.932], [2.932, 0.325, 14.927], [6.491, 1.522, 11.771], [0.577, 0.987, 18.416], [2.767, 3.935, 15.048], [7.314, 0.406, 14.148], [1.861, 9.622, 16.074], [5.321, 2.706, 16.149], [6.497, 5.839, 17.149], [4.768, 0.413, 20.431], [-0.29, 3.269, 16.398], [0.471, 5.88, 16.247], [1.318, 7.722, 18.512], [8.25, 4.782, 13.58], [5.103, 5.446, 15.577], [7.122, 1.695, 15.691], [4.354, 9.525, 15.03], [4.876, 3.661, 14.286], [8.849, 7.939, 19.876], [0.823, 9.66, 20.799], [1.267, 4.972, 14.363], [7.122, 3.192, 14.206], [5.318, 4.466, 18.328], [2.849, 9.71, 12.682], [6.327, 9.534, 12.171], [4.354, 0.508, 11.949]]}, "run_times": ["melt and quench of 2 cells with the learned potential PET-MAD, 64 runs (170 atoms): 2,720 to 5,560 s each on 4 vCPUs (AMD EPYC, Intel Xeon).", "r²SCAN relaxation, 128 runs (170 atoms): 458 to 3,159 s each on 16 vCPUs (AMD EPYC, Intel Xeon).", "HSE06 single point, 4 runs (170 atoms): 828 to 1,350 s each on 16 vCPUs (AMD EPYC, Intel Xeon)."]}